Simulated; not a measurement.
{"formula": "Rb2CaMgBr6", "space_group": "Fm-3m", "property": "spin–orbit splittings at the band edges", "method": {"name": "r²SCAN with spin–orbit coupling", "program": "dft", "known_error": "In our tests on 11 semiconductors with no atom heavier than tellurium, r²SCAN's split-off energies were typically 5% under the measured ones (in Carrier and Wei, arXiv:cond-mat/0403409), while its gaps are usually too narrow, and its spin splittings have had only one test against measurement (Sakano et al., arXiv:1205.3005)."}, "notes": ["The bands, and so the gap, were made self-consistent with spin–orbit coupling, with no atom moved.", "The crystal has an inversion, which with time reversal keeps every level twofold, so no band's spins are split.", "The remaining notes are on the crystal's structure and ground state.", "The gap of a halide in r²SCAN+rVV10 is typically 25 to 35% too narrow, by our tests."], "values": {"r²SCAN_gap_without_the_coupling_eV": 4.88, "r²SCAN_gap_with_the_coupling_eV": 4.78, "valence_top_at": "Γ", "conduction_bottom_at": "Γ", "valence_split_off_energy_eV": 0.28, "valence_spin_splitting_meV": 0, "valence_spin_splitting_coefficient_α_eV_Å": 0, "conduction_spin_splitting_meV": 0, "conduction_spin_splitting_coefficient_α_eV_Å": 0}, "structure": {"cell": {"a": 10.905}, "sites": [["Rb", "8c", 0.25, 0.25, 0.25], ["Ca", "4a", 0, 0, 0], ["Mg", "4b", 0.5, 0.5, 0.5], ["Br", "24e", 0.2582, 0, 0]], "relaxed_in": "r²SCAN+rVV10", "starting_structure": "a calculated one from the Alexandria database"}, "ground_state": {"method": "r²SCAN+rVV10", "program": "dft", "energy_above_hull_meV_per_atom": 25, "magnetic_order": "none"}, "notes_on_the_results": {"notes": ["Without the coupling, the valence edge at Γ is a threefold level. With it, the edge there is fourfold, counting spins, and a twofold level lies 277 meV lower, which is the split-off energy.", "Without the coupling, the conduction edge isn't a threefold level that lies clear of the other bands, so it gets no split-off energy."]}, "run_times": {"this_property": ["r²SCAN single point, 2 runs (10 atoms): 5 s (3×3×3 k-mesh) and 8 s (5×5×5 k-mesh) on 4 vCPUs (Intel Xeon).", "r²SCAN single point with band energies, 2 runs (10 atoms, 3×3×3 k-mesh): 6 s (bands at 2 k-points) and 11 s (bands at 20 k-points) on 4 vCPUs (Intel Xeon).", "r²SCAN+SOC single point with band energies (10 atoms, 3×3×3 k-mesh, with a search for the band edges over many further k-points): 24 s on 16 vCPUs (Intel Xeon).", "Together these used 8.4 vCPU-minutes."]}}